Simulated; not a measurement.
{"formula": "Mg6Ir", "space_group": "Cmcm", "property": "optical response and colour of a metal", "method": {"name": "r²SCAN", "program": "dft", "known_error": "In our tests on 21 metals, its reflectance near 633 nm missed the measured one by 4 percentage points in the median, but by 19 to 28 in copper, TiN and AuAl₂, and in an earlier test by 38 in VN."}, "notes": ["The spectrum is that of independent particles, without local fields or spin–orbit coupling. The free electrons' damping isn't calculated, but taken as 0.1 eV. The transitions between bands are smeared by 0.1 eV, and their lifetimes, which would smooth peaks and dips, are left out.", "A reflectance is a flat surface's at normal incidence, and the colour is that of its mirror reflection in daylight. They and ε are means over polarisations. The film is free-standing and has that mean ε, and the sunlight is AM1.5G. The sphere is far smaller than the wavelength, and a value for a range is a mean over photon energy. The dip is the lowest clear local minimum from 390 to 750 nm, and its place is only rough.", "The lowest plasmon is taken as the first energy at which ε₁ rises through zero with an ε₂ under 2, or under 5 if that zero is sharp. The strongest peak of energy loss can lie far higher. Over 8 eV ε₁ often grazes zero, so the plasmon can be many eV wide, and another zero could have counted. Its energy hasn't been tested against measurement."], "values": {"unscreened_plasma_energy_of_free_electrons_eV": 4.75, "least_unscreened_plasma_energy_over_polarisations_eV": 3.92, "polarisation_of_plasmon_and_onset": "along c", "lowest_plasmon_eV": 12.07, "interband_onset_eV": null, "reflectance_percent": {"450 nm": 65, "550 nm": 64, "633 nm": 68, "650 nm": 68}, "permittivity_at_633_nm": {"ε1": -12, "ε2": 17}, "dip_in_reflectance": {"wavelength_nm": 530, "reflectance_percent": 63}, "interband_ε2": {"0.5 eV": 94, "0.75 eV": 60, "1 eV": 42, "1.25 eV": 29, "1.5 eV": 21, "2 eV": 16, "3 eV": 9.6, "5 eV": 2.7}, "plasmonic_quality_−ε1/ε2_at_633_nm": 0.69, "colour_CIELAB": {"L*": 84, "a*": 2, "b*": 0, "C*": 3}, "sunlight_absorbed_by_an_opaque_piece_percent": 28, "daylight_through_a_10_nm_film_percent": 26, "width_of_hyperbolic_range_eV": 0.0, "absorption_of_a_small_sphere_in_water_um2_per_um3": {"400 to 700 nm": 16, "700 to 1350 nm": 3.9}, "mean_interband_ε2_from_800_to_2500_nm": 45}, "structure": {"cell": {"a": 8.399, "b": 7.372, "c": 9.133}, "sites": [["Mg", "8e", 0.1717, 0, 0], ["Mg", "8f", 0, 0.3333, 0.0862], ["Mg", "8g", 0.1852, 0.7131, 0.25], ["Ir", "4c", 0, 0.0318, 0.25]], "relaxed_in": "r²SCAN", "starting_structure": "a calculated one from the Alexandria database"}, "ground_state": {"method": "r²SCAN", "program": "dft", "energy_above_hull_meV_per_atom": 42, "magnetic_order": "none"}, "notes_on_the_results": {"notes": ["The free electrons' plasma energy is 4.75 eV (3.9 along a, 4.4 along b and 5.8 along c). The plasmon is given for light polarised along c, where the crystal conducts best. With the transitions between bands, the lowest plasmon lies at 12.07 eV, where that polarisation's ε₁ rises through zero and ε₂, with the free electrons' part, is 0.55.", "For light polarised along c, the ε₂ of the transitions between bands is already over 1 at 0.3 eV, the lowest energy that is looked at, so no onset is given. A clear window, in which it stays under 1 just above the plasmon, is looked for only where the plasmon lies under 5 eV.", "At 633 nm, depending on the polarisation, it reflects 67% along a, 64% along b and 73% along c, a contrast of 9 points.", "The absorption of a small sphere of it in water has no strong, clear peak between 0.5 and 5 eV, but rises to 198 μm² per μm³ by 5 eV. The sphere's plasmon needs ε₁ near −3.5 and a small ε₂."]}, "run_times": {"this_property": ["r²SCAN single point with independent-particle optics (14 atoms, 216 k-points, 169 bands, k·p interpolation between the k-points): 3.0 min on 4 vCPUs (AMD EPYC)."]}}